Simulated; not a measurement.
{"formula": "InGa2UCl8", "space_group": "P2/m", "property": "band gap", "method": {"name": "HSE06, without phonons or spin–orbit coupling", "program": "dft", "known_error": "We have no test on such magnets, and in our tests on four magnetic dioxides of actinides HSE06 missed the measured gap by 0.3 eV on average."}, "notes": ["Whether the gap is direct is judged in the zone of the magnetic cell, which is twice as large as the crystal's primitive cell and folds its bands.", "Spin–orbit coupling, which is left out, splits a partly filled f shell, and may change this gap markedly.", "The remaining notes are on the crystal's structure and ground state.", "A partly filled 5f shell has several states in r²SCAN, and a calculation can end in one that is up to 0.1 eV per atom above the lowest, with another gap and another ranking of the magnetic orders. In our tests against measurement, r²SCAN bound uranium's fluorides and chlorides too strongly, by 0.06 to 0.24 eV per atom, and most at its highest valences.", "The ground state's moments on uranium are the spins alone, without the orbital moments that spin–orbit coupling brings. The real moments on uranium, and their order, may be quite different, or they may vanish.", "r²SCAN puts the filled 5f levels of uranium too high and the empty ones too low, so the real gap may be much wider than r²SCAN's, as it was by 1.5 to 2 eV in our tests of three dioxides.", "r²SCAN+rVV10 can choose the wrong magnetic order, or give one to a crystal that really has none."], "caution": "The crystal's structure or ground state is in some doubt; see the notes after the results.", "values": {"band_gap_eV": 1.65, "gap_type": "direct", "least_direct_gap_eV": 1.65, "band_gap_with_spin_orbit_eV": null}, "structure": {"cell": {"a": 6.889, "b": 8.924, "c": 6.236, "beta": 95.14}, "sites": [["In", "1a", 0, 0, 0], ["Ga", "2l", 0.5, 0.2167, 0.5], ["U", "1b", 0, 0.5, 0], ["Cl", "2m", 0.2519, 0, 0.4265], ["Cl", "2n", 0.2008, 0.5, 0.3549], ["Cl", "4o", 0.2221, 0.2922, 0.8806]], "relaxed_in": "r²SCAN+rVV10", "starting_structure": "a calculated one from the Alexandria database"}, "ground_state": {"method": "r²SCAN+rVV10", "program": "dft", "energy_above_hull_meV_per_atom": 206, "band_gap_eV": 0.97, "band_gap_with_spin_orbit_eV": 0.81, "magnetic_order": "antiferromagnetic", "kind_of_order_is_decided_in_this_method": false}, "notes_on_the_results": {"notes": ["HSE06 with spin–orbit coupling isn't set up here for magnets. The change that the coupling makes in r²SCAN+rVV10 would leave a gap of 1.49 eV, but what it does to this partly filled shell there needn't hold in HSE06.", "The remaining notes are on the crystal's structure and ground state.", "The crystal's relaxation moved far from the starting structure.", "The magnetic order is undecided, since the lowest states are too close to rank with confidence.", "The gap depends on the order: in r²SCAN+rVV10 and on the same k-points, another state, with a net moment of 1.0 μB per formula unit, has a gap that is 0.07 eV narrower."]}, "run_times": {"this_property": ["HSE06 single point with band energies, 2 runs (24 atoms, 12 k-points, bands at 4 k-points, spin-polarised): 6.4 to 7.4 min each on 32 vCPUs (Intel Xeon).", "PBEsol+U single point, 2 runs (24 atoms, 5 k-points, spin-polarised): 24 to 34 s each on 4 vCPUs (Intel Xeon).", "PBEsol+U search for the lowest filling of the orbitals (24 atoms, 5 k-points, spin-polarised, light settings): 93 s on 4 vCPUs (Intel Xeon).", "Together these used 7.5 vCPU-hours."]}}